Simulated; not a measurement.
{"material": "a (100) superlattice of anatase TiO₂ and HfO₂, with 2 and 2 planes of cations in turn, stress-free", "wanted": "its permittivity, soft modes and gap, as a capacitor's dielectric", "series": ["a (hkl) superlattice of anatase TiO₂ and HfO₂, with 2 and 2 planes of cations in turn, stress-free: the layers' plane changes", "a (100) superlattice of anatase TiO₂ and HfO₂, stress-free: the number of planes of each changes", "a (100) superlattice of anatase TiO₂ and another oxide, with 2 and 2 planes of cations in turn, stress-free: that oxide changes"], "method": "Plane-wave PAW DFT in VASP 6.6.1 (a patched build, r10), at 0 K and without spin, in a neutral periodic cell, Ti₈Hf₈O₃₂. It has a cutoff of 600 eV, mostly the GW potentials, a correction for Pulay stress, and 4 k-points, moved a quarter of a step off Γ. The learned potential PET-MAD searched for distortions from 34 shaken starts, and PBEsol relaxed its lowest 3 minima and went on from the lowest. Each functional relaxed the atoms and the lattice itself, and went on downhill wherever a vibration at Γ was unstable, alone or with a strain, whose stiffness was taken from the learned potential. So only distortions with this cell's period were tried. Force constants are by central differences: along all 141 directions in PBEsol, and along the soft and polar ones (27 in r²SCAN+rVV10 and 27 in the LDA) in the others, with PBEsol's between the rest. Optical permittivities and Born charges are by perturbation theory, which VASP doesn't have for meta-GGAs. So each permittivity that is labelled r²SCAN+rVV10 has that functional's structure and forces, but PBEsol's optical part and Born charges on that structure. For fields of 1 MV/cm, the atoms are relaxed at fixed strain under the field's forces on their zero-field Born charges, with the symmetry that the field leaves. Gaps are on a finer mesh through Γ. A hybrid's is for the r²SCAN+rVV10 structure, as PBEsol's gap there plus the hybrid's change from it on a coarse mesh. The dielectric-dependent hybrid is PBE0 with its share of exact exchange set to 1 over PBEsol's mean optical permittivity there.", "definitions": "Permittivities are relative and at fixed strain, for one domain with classical ions at 0 K, and have no part from moving walls, hopping defects or carriers. a, b and c are the conventional axes of the ideal anatase structure, as this cell deforms them. Where it shears them, values along a, b and c are along the three perpendicular directions that lie nearest to them. A mean is a third of the trace. A numerical range is for every force constant being 0.1 eV/Å² stiffer or softer, and a permittivity is given as over a value where a direction that carries a dipole is too flat to resolve. The permittivity between two fields is the change in electric displacement over the change in field, each applied to the relaxed cell. An axis's soft mode is the lowest transverse vibration that gives at least a tenth of the ions' permittivity along it, or else the one that gives most. Where several give about a tenth, a slight change in the forces can change which that is. A negative frequency is an imaginary one. A polar distortion is one that allows a polarisation which the ions on their ideal sites wouldn't, and may be only a dopant's off-centring. Shifts are from the nearest ideal sites, less the anions' mean shift. Their polarisation has no part from the electrons, and includes that of the atoms that move around a dopant or vacancy, which isn't ferroelectricity. Space groups hold within 0.012 Å, and coordinations are Hoppe's effective ones. A cell's framework is the bonds of the cations on Ti's sites, up to 1.3 times each one's mean length. The cell counts as its phase while it keeps most of the ideal framework's bonds, gains few others, and keeps roughly its shape, so it may be tilted, distorted, or rebuilt around a dopant.", "known_errors": ["Against measurements, where the first method is judged by marks that were set beforehand. In these checks alone, a cell with any polar distortion counts as having a 1/ε of 0, since none of the measured crystals is ferroelectric.", "1/ε of rutile, anatase, SnO₂ and GeO₂ at room temperature, in r²SCAN+rVV10, PBEsol and the LDA: 7 values are off by a mean 27%, 31% and 21%, or with signs −23%, −31% and −19% (mark 20%). That misses.", "1/ε of rutile, titanates and BaZrO₃ under 50 K, in r²SCAN+rVV10, PBEsol and the LDA: 6 values are off by a mean 32%, 49% and 31%, or with signs −27%, −49% and −2.7% (mark 20%). That misses.", "1/ε between undoped oxides or their axes, in r²SCAN+rVV10, PBEsol and the LDA: 20 changes are off by 23%, 24% and 26% of their mean size (mark 50%); the sign is right in 20, 20 and 20 of 20 (mark 80%). That passes. Scored again afterwards, with each polar cell's own permittivity: 20 changes are off by 24%, 26% and 26% of their mean size; the sign is right in 20, 19 and 20 of 20.", "SrTiO₃'s permittivity between ±1 MV/cm at room temperature, from a fit that is probably extrapolated, and which of two directions in rutile a field lowers more, in r²SCAN+rVV10, PBEsol and the LDA: 1 value is off by 39%, 54% and 17%, or with signs 39%, 54% and 17% (mark 30%); the sign is right in 1, 1 and 1 of 1 (mark 100%). That misses.", "Undoped oxides' soft modes at room temperature, in r²SCAN+rVV10, PBEsol and the LDA: 11 values are off by a mean 17%, 27% and 15%, or with signs −14%, −27% and −9% (mark 15%). That misses.", "Undoped oxides' lattice constants at room temperature, in r²SCAN+rVV10, PBEsol and the LDA: 12 values are off by a mean 0.2%, 0.3% and 1.2%, or with signs −0.2%, −0.3% and −1.2% (mark 0.5%). That passes.", "Undoped oxides' optical permittivity, which for the first method is PBEsol's on its structure, in r²SCAN+rVV10, PBEsol and the LDA: 7 values are off by a mean 15%, 16% and 15%, or with signs 15%, 16% and 15% (mark 10%). That misses.", "Undoped oxides' gaps, mostly optical ones, in HSE06, the dielectric-dependent hybrid, r²SCAN+rVV10, PBEsol and the LDA: 18 values are off by a mean 8%, 6%, 29%, 42% and 40%, or with signs −2.6%, 3.0%, −29%, −42% and −40% (mark 10%); 11 changes are off by 38%, 20%, 38%, 48% and 43% of their mean size (mark 50%); the sign is right in 10, 11, 10, 9 and 10 of 11 (mark 80%). That passes.", "No superlattice has a check against measurements.", "A ferroelectric cell's permittivity is that of one frozen domain. So a dopant or strain that makes it more polar can lower it here, and yet raise it at room temperature, by bringing the Curie point nearer. No such permittivity has a check against measurements.", "A finer k-mesh moved a soft mode's force constant by up to 0.1 eV/Å² in rutile, anatase and SrTiO₃, which is about 3% of a permittivity of 100, and 30% of one of 1,000. Equivalent axes can differ by as much. Four cases were repeated whole on finer meshes, which moved their gaps by under 1%.", "In the first 63 repeats in Quantum ESPRESSO, with other potentials, PBEsol's 1/ε differed by a median 3%. Soft crystals differed more: KTaO₃'s permittivity was about 330 here and 2,500 there, and BaO's 109 and 75.", "The learned potential slightly favours polar forms. Of the first 135 cells that were searched again from another seed, two ended lower, by 1 and 4 meV per formula unit. "], "static_permittivity_normal_to_the_layers": {"r²SCAN+rVV10": 24.1, "PBEsol": 24.8, "LDA": 23.7}, "static_permittivity_along_a_b_c": {"r²SCAN+rVV10": [24.1, 98.0, 20.7], "PBEsol": [24.8, 60.8, 26.3], "LDA": [23.7, 81.6, 20.4]}, "mean_static_permittivity": {"r²SCAN+rVV10": 47.6, "PBEsol": 37.3, "LDA": 41.9}, "principal_static_permittivities": {"r²SCAN+rVV10": [20.7, 24.1, 98.0], "PBEsol": [20.0, 24.8, 67.1], "LDA": [20.4, 23.7, 81.6]}, "optical_permittivity_along_a_b_c": {"PBEsol on the r²SCAN+rVV10 structure": [5.42, 5.23, 5.06], "PBEsol": [5.39, 5.15, 5.05], "LDA": [5.45, 5.28, 5.1]}, "normal to the layers": {"static_permittivity's_numerical_range": {"r²SCAN+rVV10": [23.9, 24.2], "PBEsol": [24.6, 24.9], "LDA": [23.6, 23.9]}, "permittivity_between_fields_of_±1_MV_per_cm": {"r²SCAN+rVV10": 24.0, "PBEsol": 24.8, "LDA": 23.7}, "polarisation_gained_in_each_field_uC_per_cm2": {"r²SCAN+rVV10": [2.04, 2.04], "PBEsol": [2.1, 2.1], "LDA": [2.01, 2.01]}, "energy_stored_in_each_field_J_per_cm3": {"r²SCAN+rVV10": [1.02, 1.02], "PBEsol": [1.05, 1.05], "LDA": [1.01, 1.01]}}, "soft_mode_along_a_b_c_per_cm": {"r²SCAN+rVV10": [250, 67, 272], "PBEsol": [240, 76, 177], "LDA": [239, 68, 283]}, "its_share_of_the_ions'_permittivity": {"r²SCAN+rVV10": [0.48, 0.46, 0.64], "PBEsol": [0.44, 0.21, 0.26], "LDA": [0.44, 0.36, 0.65]}, "the_cell's_lowest_and_highest_optical_vibration_per_cm": {"PBEsol": [29, 852]}, "gap_eV": {"r²SCAN+rVV10": 3.17, "PBEsol": 2.79, "LDA": 2.75, "HSE06": 4.36, "dielectric-dependent hybrid": 4.54}, "dielectric-dependent_hybrid's_share_of_exact_exchange": 0.191, "space_group": {"r²SCAN+rVV10": "Pmna", "PBEsol": "P2/c", "LDA": "Pmna"}, "a_b_c_A": {"r²SCAN+rVV10": [3.852, 3.922, 10.081], "PBEsol": [3.847, 3.924, 10.111], "LDA": [3.825, 3.886, 10.032]}, "angles_deg": {"r²SCAN+rVV10": [90.0, 90.0, 90.0], "PBEsol": [89.5, 90.0, 90.0], "LDA": [90.0, 90.0, 90.0]}, "volume_per_formula_unit_A3": {"r²SCAN+rVV10": 38.07, "PBEsol": 38.16, "LDA": 37.28}, "mean_polar_shift_of_Ti_along_a_b_c_A": {"r²SCAN+rVV10": [0.0, 0.0, 0.0], "PBEsol": [0.0, 0.0, 0.0], "LDA": [0.0, 0.0, 0.0]}, "what_explains_them_in_r²SCAN+rVV10": {"by_element": {"Ti": {"mean_bond_A": 1.966, "shortest_bond_A": 1.873, "coordination": 5.7, "largest_shift_A": 0.09, "mean_PBEsol_born_charge_along_a_b_c_e": [5.58, 5.91, 5.45]}, "Hf": {"mean_bond_A": 2.051, "shortest_bond_A": 2.016, "coordination": 5.9, "largest_shift_A": 0.04, "mean_PBEsol_born_charge_along_a_b_c_e": [6.22, 5.42, 5.05]}, "O": {"largest_shift_A": 0.1, "mean_PBEsol_born_charge_along_a_b_c_e": [-2.95, -2.83, -2.63]}}, "framework's_bonds": {"ideal": 96, "lost": 0, "new": 0}, "valence_edge": {"over_the_mean_potential_at_the_oxygen_cores_eV": 121.99, "elements'_shares": {"O": 0.97}}, "conduction_edge": {"over_the_mean_potential_at_the_oxygen_cores_eV": 125.16, "elements'_shares": {"Ti": 0.84, "Hf": 0.1, "O": 0.07}}}, "changes": {"from": "anatase TiO₂, stress-free", "1000 over the mean static permittivity": {"r²SCAN+rVV10": 0.0, "PBEsol": 7.5, "LDA": 1.5, "methods_agree_on_the_sign": "too close to tell"}, "the gap, in eV": {"r²SCAN+rVV10": 0.62, "PBEsol": 0.65, "LDA": 0.64, "HSE06": 0.67, "dielectric-dependent hybrid": 1.04, "methods_agree_on_the_sign": "yes"}}, "r²SCAN+rVV10_structure": {"cell_A": [[7.704, 0.0, 0.0], [0.0, 7.844, 0.001], [0.0, -0.001, 10.081]], "fractional_positions": {"Ti": "0.0053 0.0000 0.0076; 0.2447 0.2500 0.5076; 0.0053 0.2500 0.2424; 0.2447 0.0000 0.7424; 0.0053 0.5000 0.0076; 0.2447 0.7500 0.5076; 0.0053 0.7500 0.2424; 0.2447 0.5000 0.7424", "Hf": "0.4954 0.0000 0.9975; 0.7546 0.2500 0.4975; 0.4954 0.2500 0.2525; 0.7546 0.0000 0.7525; 0.4954 0.5000 0.9975; 0.7546 0.7500 0.4975; 0.4954 0.7500 0.2525; 0.7546 0.5000 0.7525", "O": "0.0038 0.0000 0.2009; 0.2462 0.2500 0.7009; 0.0117 0.2500 0.4544; 0.2383 0.0000 0.9544; 0.2462 0.0000 0.5491; 0.0038 0.2500 0.0491; 0.2383 0.2500 0.2956; 0.0117 0.0000 0.7956; 0.0038 0.5000 0.2009; 0.2462 0.7500 0.7009; 0.0117 0.7500 0.4544; 0.2383 0.5000 0.9544; 0.2462 0.5000 0.5491; 0.0038 0.7500 0.0491; 0.2383 0.7500 0.2956; 0.0117 0.5000 0.7956; 0.4965 0.0000 0.2062; 0.7535 0.2500 0.7062; 0.4893 0.2500 0.4594; 0.7607 0.0000 0.9594; 0.7535 0.0000 0.5438; 0.4965 0.2500 0.0438; 0.7607 0.2500 0.2906; 0.4893 0.0000 0.7906; 0.4965 0.5000 0.2062; 0.7535 0.7500 0.7062; 0.4893 0.7500 0.4594; 0.7607 0.5000 0.9594; 0.7535 0.5000 0.5438; 0.4965 0.7500 0.0438; 0.7607 0.7500 0.2906; 0.4893 0.5000 0.7906"}}, "notes_on_the_results": {"doubts": ["The functionals end in different space groups, which adds to their differences."]}, "run_times": ["a search with the learned potential PET-MAD (48 atoms): 220 s on 16 vCPUs (Intel Xeon).", "PBEsol relaxation in VASP, 4 runs (48 atoms): 379 to 692 s each on 32 vCPUs (AMD EPYC, Intel Xeon).", "PBEsol forces on displaced atoms in VASP, 2 runs (48 atoms): 2,308 to 2,438 s each on 32 vCPUs (AMD EPYC).", "r²SCAN+rVV10 relaxation in VASP, 2 runs (48 atoms): 1,765 to 2,671 s each on 32 vCPUs (AMD EPYC).", "PBEsol permittivity and Born charges by perturbation theory in VASP, 2 runs (48 atoms): 2,056 to 2,364 s each on 32 vCPUs (AMD EPYC, Intel Xeon).", "r²SCAN+rVV10 forces on displaced atoms in VASP, 2 runs (48 atoms): 1,179 to 1,345 s each on 32 vCPUs (Intel Xeon).", "r²SCAN+rVV10 relaxation under constant forces in VASP (48 atoms): 1,003 s on 32 vCPUs (AMD EPYC).", "r²SCAN+rVV10 levels on a fine mesh in VASP (48 atoms): 1,627 s on 32 vCPUs (AMD EPYC).", "PBEsol relaxation under constant forces in VASP (48 atoms): 223 s on 32 vCPUs (Intel Xeon).", "PBEsol levels on a fine mesh in VASP, 2 runs (48 atoms): 830 to 1,200 s each on 32 vCPUs (AMD EPYC, Intel Xeon).", "LDA relaxation in VASP, 2 runs (48 atoms): 595 to 1,269 s each on 32 vCPUs (AMD EPYC).", "LDA forces on displaced atoms in VASP (48 atoms): 751 s on 32 vCPUs (AMD EPYC).", "LDA permittivity and Born charges by perturbation theory in VASP (48 atoms): 1,331 s on 32 vCPUs (AMD EPYC).", "LDA relaxation under constant forces in VASP (48 atoms): 213 s on 32 vCPUs (AMD EPYC).", "LDA levels on a fine mesh in VASP (48 atoms): 719 s on 32 vCPUs (AMD EPYC).", "HSE06 single point in VASP (48 atoms): 2,422 s on 32 vCPUs (Intel Xeon).", "dielectric-dependent hybrid single point in VASP (48 atoms): 1,773 s on 32 vCPUs (AMD EPYC)."]}